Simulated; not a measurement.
{"formula": "Ba2MgIn3", "space_group": "Cm", "property": "electric field gradients and quadrupole couplings", "method": {"name": "r²SCAN", "program": "dft", "known_error": "In our tests on 74 crystals, 83 quadrupole couplings of various elements lay typically 10% from the measured ones, and within 25% four times in five, though small ones can be far off."}, "notes": ["The gradients are for atoms at rest. Vzz is the tensor's principal value of largest size. A coupling is the size of eQVzz/h, for the isotope's tabulated quadrupole moment Q (Stone, IAEA, INDC(NDS)-0833, 2021). A site's number counts its element's sites in the structure's order.", "Spin–orbit coupling is left out, which can move the gradients at and beside In. In our tests it moved some heavy elements' by next to nothing, and Bi's in Bi₂Se₃ by over half."], "caution": "Some of these results are doubtful; see the notes after them.", "structure": {"cell": {"a": 12.278, "b": 5.233, "c": 8.648, "beta": 134.42}, "sites": [["Ba", "2a", 0, 0, 0], ["Ba", "2a", 0.0985, 0, 0.6012], ["Mg", "2a", 0.3827, 0, 0.2087], ["In", "2a", 0.3909, 0, 0.579], ["In", "2a", 0.7094, 0, 0.3938], ["In", "2a", 0.7124, 0, 0.0242]], "relaxed_in": "r²SCAN", "starting_structure": "a calculated one from the Alexandria database"}, "values": {"sites": {"Ba1": {"Vzz_1e21_V_per_m2": 5.38, "asymmetry": 0.1, "isotope": "137Ba", "quadrupole_coupling_size_MHz": 30.7, "highest_NQR_line_MHz": 15.4}, "Ba2": {"Vzz_1e21_V_per_m2": 6.1, "asymmetry": 0.15, "isotope": "137Ba", "quadrupole_coupling_size_MHz": 34.8, "highest_NQR_line_MHz": 17.5}, "Mg": {"Vzz_1e21_V_per_m2": 0.57, "asymmetry": 0.01, "isotope": "25Mg", "quadrupole_coupling_size_MHz": 2.73, "highest_NQR_line_MHz": 0.819}, "In1": {"Vzz_1e21_V_per_m2": -3.43, "asymmetry": 0.3, "Vzz_axis": "at 78° to its shortest bond (to In)", "isotope": "115In", "quadrupole_coupling_size_MHz": 64.0, "highest_NQR_line_MHz": 10.6}, "In2": {"Vzz_1e21_V_per_m2": -5.01, "asymmetry": 0.31, "Vzz_axis": "at 59° to its shortest bond (to In)", "isotope": "115In", "quadrupole_coupling_size_MHz": 93.6, "highest_NQR_line_MHz": 15.5}, "In3": {"Vzz_1e21_V_per_m2": 9.05, "asymmetry": 0.71, "Vzz_axis": "at 78° to its shortest bond (to Mg)", "isotope": "115In", "quadrupole_coupling_size_MHz": 169, "highest_NQR_line_MHz": 27.0}}}, "ground_state": {"method": "r²SCAN", "program": "dft", "energy_above_hull_meV_per_atom": 5, "magnetic_order": "none"}, "notes_on_the_results": {"notes": ["By Löwdin's projections, In1's p orbital along the axis of Vzz holds 0.88 electrons, and the two across it 0.71 each on average; In2's p orbital along the axis of Vzz holds 0.85 electrons, and the two across it 0.72 each on average; In3's p orbital along the axis of Vzz holds 0.68 electrons, and the two across it 0.92 each on average. These counts move charge from anions to cations, so they compare only between sites with like neighbours, and to about 0.03 electron. In our tests such counts followed large changes of a gradient, but not always those of about 10%.", "At Ba1, Ba2 and Mg, a coarser mesh of k-points may change the gradient by up to a quarter, or by 0.04 × 10²¹ V/m² where it is small."]}, "run_times": {"this_property": ["r²SCAN single point with electric field gradients, 2 runs (6 atoms): 22 s (1,080 k-points) and 34 s (2,048 k-points) on 16 vCPUs (AMD EPYC).", "r²SCAN single point (6 atoms, 500 k-points): 49 s on 4 vCPUs (AMD EPYC).", "Together these used 18 vCPU-minutes."]}}